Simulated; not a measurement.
{"property": "binding energies and charge levels of a defect pair", "host": "Hf₀.₅Zr₀.₅O₂ in hafnia's polar orthorhombic form, with Hf and Zr in alternate (001) planes", "formula": "HfZrO4", "space_group": "Pc", "defect": "Sr on a site of Hf next to Ti on a site of Hf", "symbol": "Sr_Hf–Ti_Hf", "method": "The defects' values and the gaps are calculated by DFT, and not measured. The main ones are the hybrid HSE06's, with PBE0's and r²SCAN's beside them where those were obtained. The program is the DFT code, a plane-wave PAW code, at 420 eV, with one mean-value k-point in each supercell. In every functional the cell is held at r²SCAN's lattice, and the host's sites and the distances between them are r²SCAN's. At each charge r²SCAN relaxed many starts in the small cell (sites, bonds made or broken, spins and random moves), and the best of those in the main cell. HSE06 then relaxed the best few at the charges that might be stable, with further starts where a carrier might settle on one atom. PBE0, whose gap is wider, relaxed HSE06's lowest states again. Charged cells have Kumagai and Oba's correction (Phys. Rev. B 89, 195205), by our own code, with the static permittivity. Band edges are the perfect crystal's in the same functional, a hybrid's from a coarse mesh plus r²SCAN's change to a fine one, and they aren't shifted to the measured gap. As a check of the size, r²SCAN's lowest structures were relaxed again in the large cell. There is no spin–orbit coupling, dispersion term or vibrational energy. Each run's spin is collinear and fixed. Open shells with no net spin were tried only on dangling bonds in a covalent crystal, or where some moments had turned over by themselves. Holes on separate anions were mostly tried only with parallel spins, so their net spin is undecided.", "known_error": "Against 60 measured levels of pairs, most of them in Si and none a deep one in an oxide, this method's HSE06 missed by 0.09 eV on average and by at most 0.42, so close levels or spins may be in the wrong order, and 14 of the 60 came out metastable or at or beyond a band's edge. Against 18 measured binding energies HSE06 missed by 0.21 eV on average and by at most 0.74, nearly always binding too strongly. Other functionals' values weren't checked against measurements. Levels in wide-gap oxides and nitrides are probably less sure, since they move with the share of exact exchange. The large cell moved about 95% of r²SCAN's levels and bindings by 0.09 eV or less, though it tends to move a layered host's further. Searching 61 defects again, with three times the random moves, found a lower state in HSE06 for 5 of them, by 0.2 to 0.5 eV, and at 7 of 183 stable charges.", "definitions": "The two parts are nearest neighbours of their kinds of site, and an interstitial lies beside its partner or on an atom beside it. A binding energy is the separate parts' energy less the pair's, so it's positive where they attract. At a fixed charge the parts share it in the cheapest way that their counted states allow, which may leave a hole (h⁺) or an electron (e⁻) to the crystal. At a given Fermi level each has its own stable charge, and electrons come and go at that level. A neutral defect is the lowest of its neutral state and its charged ones with their carriers given to the crystal, at the band's edge or self-trapped. Each charge has the lowest sites, shape and spin that were found for it, so a level may join states on unlike sites. Levels are thermodynamic. Stable charges, structures and unlabelled values are HSE06's. A level at or just beyond an edge is of a localised state, and may lie inside the real gap, above all where HSE06's is too narrow. Another functional's values are for the same charges, from its own valence band, and may lie outside its own gap. They're left out where no such state was obtained in it, or its lowest isn't counted. A state isn't counted if a carrier has over 30% of its weight spread on the far half of the atoms, so shallow, hydrogen-like levels are missing, and such a donor or acceptor shows as charged across the gap. Nor is one in which the host breaks down at an extreme charge, by joining its anions with more holes than the parts bring or by further atoms leaving their sites, though most that have a milder charge's shape do count, as do most pairs with v_O at +2. Such states weren't searched in full. A state's energy is its cell's less the perfect cell's, with its electrons exchanged at the valence band's top and no reservoir for its atoms. Its nearest atoms are in Å from its middle. An atom's moment is the spin in its share of the cell, which can be a neighbour's dangling bond's. A small v is a vacancy.", "notes_with_values_in_HSE06_unless_they_name_another_method": ["At charges of +5 and above the search is much less sure in this polar host. In HSE06, like defects in polar HfO₂ and Hf₀.₅Zr₀.₅O₂ differed there by up to 2 eV.", "Some of these results are doubtful; see the notes after them."], "band_gap_eV": {"HSE06": 5.58, "PBE0": 6.35, "r2SCAN": 4.47}, "binding_energies": {"at_fixed_charge": [{"reaction": "Sr_Hf(+1) + Ti_Hf(0) → Sr_Hf–Ti_Hf(+1)", "binding_eV": {"HSE06": 0.7, "r2SCAN": 0.72}}, {"reaction": "Sr_Hf(0) + Ti_Hf(0) → Sr_Hf–Ti_Hf(0)", "binding_eV": {"HSE06": 0.72, "PBE0": 0.72, "r2SCAN": 0.68, "r2SCAN_in_the_large_cell": 0.66}}, {"reaction": "Sr_Hf(-2) + Ti_Hf(0) → Sr_Hf–Ti_Hf(-2)", "binding_eV": {"HSE06": 0.34, "PBE0": 0.34, "r2SCAN": 0.31, "r2SCAN_in_the_large_cell": 0.28}}, {"reaction": "Sr_Hf(-2) + Ti_Hf(-1) → Sr_Hf–Ti_Hf(-3)", "binding_eV": {"HSE06": -0.19, "PBE0": -0.19, "r2SCAN": -0.19, "r2SCAN_in_the_large_cell": -0.22}}, {"reaction": "Sr_Hf(-2) + Ti_Hf(-2) → Sr_Hf–Ti_Hf(-4)", "binding_eV": {"HSE06": -0.44, "PBE0": -0.44, "r2SCAN": -0.41, "r2SCAN_in_the_large_cell": -0.45}}], "by_fermi_level_in_HSE06": [{"fermi_level": "the host's own trapped hole's", "reaction": "Sr_Hf(+2) + Ti_Hf(+2) + 3 e⁻ → Sr_Hf–Ti_Hf(+1)", "doubt": "Undecided, since in HSE06 it would move by -1.3 eV with the rearranged states that aren't counted.", "binding_eV": {"HSE06": 0.18}}, {"fermi_level": "mid-gap", "reaction": "Sr_Hf(-2) + Ti_Hf(0) → Sr_Hf–Ti_Hf(-2)", "binding_eV": {"HSE06": 0.34}}, {"fermi_level": "the conduction band's bottom", "reaction": "Sr_Hf(-2) + Ti_Hf(-2) → Sr_Hf–Ti_Hf(-4)", "binding_eV": {"HSE06": -0.44}}], "between_neutral_defects_in_HSE06": {"binding_eV": {"HSE06": 0.72}, "with_their_carriers_in_the_crystal": []}}, "stable_charges_in_HSE06": [1, 0, -2, -3, -4], "charge_transition_levels": [{"transition": "(+1/0)", "above_valence_band_eV": {"HSE06": 0.67, "r2SCAN": 0.08}, "below_conduction_band_in_HSE06_eV": 4.91}, {"transition": "(0/-2)", "above_valence_band_eV": {"HSE06": 1.38, "PBE0": 1.76, "r2SCAN": 0.55, "r2SCAN_in_the_large_cell": 0.56}, "below_conduction_band_in_HSE06_eV": 4.21}, {"transition": "(-2/-3)", "above_valence_band_eV": {"HSE06": 4.23, "PBE0": 4.62, "r2SCAN": 3.79, "r2SCAN_in_the_large_cell": 3.8}, "below_conduction_band_in_HSE06_eV": 1.35}, {"transition": "(-3/-4)", "above_valence_band_eV": {"HSE06": 5.33, "PBE0": 5.73, "r2SCAN": 4.46, "r2SCAN_in_the_large_cell": 4.45}, "below_conduction_band_in_HSE06_eV": 0.25}], "levels_of_metastable_charges_between": [{"transition": "(0/-1)", "above_valence_band_eV": {"HSE06": 1.7, "r2SCAN": 0.74}, "below_conduction_band_in_HSE06_eV": 3.88}, {"transition": "(-1/-2)", "above_valence_band_eV": {"HSE06": 1.05, "r2SCAN": 0.36}, "below_conduction_band_in_HSE06_eV": 4.53}], "parts_alone": {"Sr_Hf": {"stable_charges_in_HSE06": [2, 1, 0, -2], "charge_transition_levels": [{"transition": "(+2/+1)", "above_valence_band_eV": {"HSE06": 0.59, "PBE0": 0.97, "r2SCAN": 0.0, "r2SCAN_in_the_large_cell": 0.0}, "below_conduction_band_in_HSE06_eV": 4.99}, {"transition": "(+1/0)", "above_valence_band_eV": {"HSE06": 0.7, "PBE0": 1.08, "r2SCAN": 0.04, "r2SCAN_in_the_large_cell": 0.05}, "below_conduction_band_in_HSE06_eV": 4.89}, {"transition": "(0/-2)", "above_valence_band_eV": {"HSE06": 1.19, "PBE0": 1.57, "r2SCAN": 0.36, "r2SCAN_in_the_large_cell": 0.37}, "below_conduction_band_in_HSE06_eV": 4.4}], "levels_of_metastable_charges_between": [{"transition": "(0/-1)", "above_valence_band_eV": {"HSE06": 1.37, "PBE0": 1.74, "r2SCAN": 0.36, "r2SCAN_in_the_large_cell": 0.36}, "below_conduction_band_in_HSE06_eV": 4.22}, {"transition": "(-1/-2)", "above_valence_band_eV": {"HSE06": 1.01, "PBE0": 1.39, "r2SCAN": 0.37, "r2SCAN_in_the_large_cell": 0.39}, "below_conduction_band_in_HSE06_eV": 4.57}]}, "Ti_Hf": {"stable_charges_in_HSE06": [2, 1, 0, -1, -2], "charge_transition_levels": [{"transition": "(+2/+1)", "above_valence_band_eV": {"HSE06": 0.42, "PBE0": 0.81, "r2SCAN": -0.24, "r2SCAN_in_the_large_cell": -0.24}, "below_conduction_band_in_HSE06_eV": 5.16}, {"transition": "(+1/0)", "above_valence_band_eV": {"HSE06": 0.53, "PBE0": 0.91, "r2SCAN": -0.06, "r2SCAN_in_the_large_cell": -0.06}, "below_conduction_band_in_HSE06_eV": 5.05}, {"transition": "(0/-1)", "above_valence_band_eV": {"HSE06": 3.7, "PBE0": 4.08, "r2SCAN": 3.3, "r2SCAN_in_the_large_cell": 3.29}, "below_conduction_band_in_HSE06_eV": 1.88}, {"transition": "(-1/-2)", "above_valence_band_eV": {"HSE06": 5.09, "PBE0": 5.48, "r2SCAN": 4.23, "r2SCAN_in_the_large_cell": 4.23}, "below_conduction_band_in_HSE06_eV": 0.5}]}}, "states": [{"method": "HSE06", "charge": 1, "stable_for_fermi_levels_eV": [0.0, 0.67], "net_spin_μB": 1, "structure": "One O lies between the sites, with 1 O at 1.44 Å, 1 Ti at 2.03 Å, 1 Zr at 2.23 Å and 1 Sr at 2.85 Å. One Sr lies on a 7-fold site of Hf, with 8 O at 2.36 to 2.91 Å. One Ti lies 0.66 Å from a 7-fold site of Hf, with 7 O at 1.82 to 2.60 Å. A 3-fold site of O is empty, 1.12 Å from the O, 1.77 Å from the Sr and 2.54 Å from the Ti. Its largest moments, in μB, are 0.50 on O and 0.47 on O.", "energy_eV": {"HSE06": 25405.567}, "of_which_Kumagai_Oba_correction_eV": -0.162, "nearest_atoms": ["O -0.08 0.90 -0.53", "Sr 1.26 -1.50 0.26", "Ti -1.68 0.65 0.68", "O -0.07 2.28 -0.93", "O -2.09 -0.74 -0.42", "O -0.64 -0.12 1.98", "O -2.67 1.95 1.59", "Zr 1.10 1.03 -2.41", "O -3.17 -0.56 1.90", "O -0.13 -2.81 1.63", "O -2.84 1.95 -0.94", "O 1.99 -0.61 2.34", "O -0.31 -2.81 -1.07", "O 2.57 -3.16 -1.06", "O 3.50 -0.65 -0.49", "O 2.65 -3.12 1.62", "O -0.01 2.39 1.65", "O 2.42 1.88 -0.93", "O -0.66 -0.06 -3.01", "O 1.91 -0.75 -2.84", "O 5.69 -0.10 -0.43"], "next_state_found": {"method": "HSE06", "higher_by_eV": {"HSE06": 0.32}, "net_spin_μB": 1, "structure": "One Sr lies on a 7-fold site of Hf, with 8 O at 2.36 to 2.97 Å. One Ti lies on a 7-fold site of Hf, with 7 O at 1.84 to 2.64 Å. Those two atoms are 3.80 Å apart. Of the host's other atoms, these have drawn together: O–O from 2.54 to 1.45 Å and Hf–O from 3.28 to 2.47 Å. Its largest moments, in μB, are 0.64 on O and 0.34 on O."}}, {"method": "HSE06", "charge": 0, "stable_for_fermi_levels_eV": [0.67, 1.38], "net_spin_μB": 0, "structure": "One O lies between the sites, with 1 O at 1.44 Å, 1 Ti at 2.02 Å, 1 Zr at 2.23 Å and 1 Sr at 2.84 Å. One Sr lies 0.31 Å from a 7-fold site of Hf, with 8 O at 2.34 to 2.85 Å. One Ti lies 0.65 Å from a 7-fold site of Hf, with 7 O at 1.82 to 2.58 Å. A 3-fold site of O is empty, 1.12 Å from the O, 1.76 Å from the Sr and 2.53 Å from the Ti.", "energy_eV": {"HSE06": 25406.239}, "of_which_Kumagai_Oba_correction_eV": 0, "nearest_atoms": ["O -0.06 0.90 -0.53", "Sr 1.21 -1.50 0.29", "Ti -1.66 0.65 0.67", "O -0.08 2.28 -0.93", "O -2.07 -0.75 -0.42", "O -0.63 -0.13 1.97", "O -2.66 1.95 1.58", "Zr 1.13 1.02 -2.42", "O -3.16 -0.57 1.90", "O -0.14 -2.83 1.65", "O 3.21 -0.59 -0.58", "O -2.84 1.96 -0.94", "O 1.98 -0.64 2.39", "O -0.32 -2.83 -1.07", "O 2.55 -3.19 -1.05", "O 2.66 -3.13 1.62", "O -0.01 2.38 1.64", "O -0.66 -0.06 -3.01", "O 2.42 1.96 -0.99", "Hf 1.43 3.31 0.36"], "next_state_found": {"method": "HSE06", "higher_by_eV": {"HSE06": 0.29}, "net_spin_μB": 0, "structure": "One Sr lies on a 7-fold site of Hf, with 8 O at 2.35 to 2.89 Å. One Ti lies on a 7-fold site of Hf, with 6 O at 1.77 to 2.22 Å. Those two atoms are 3.74 Å apart. Of the host's other atoms, these have drawn together: Hf–O from 3.28 to 2.48 Å and O–O from 2.54 to 1.45 Å."}}, {"method": "HSE06", "charge": -1, "stable_for_fermi_levels_eV": null, "net_spin_μB": 1, "structure": "One Ti lies on a 7-fold site of Hf, with 6 O at 1.77 to 2.22 Å. One Sr lies on a 7-fold site of Hf, with 8 O at 2.33 to 3.01 Å. Those two atoms are 3.74 Å apart. Its largest moments, in μB, are 0.59 on O and 0.36 on O.", "energy_eV": {"HSE06": 25407.938}, "of_which_Kumagai_Oba_correction_eV": 0.292}, {"method": "HSE06", "charge": -2, "stable_for_fermi_levels_eV": [1.38, 4.23], "net_spin_μB": 0, "structure": "One Ti lies on a 7-fold site of Hf, with 7 O at 1.77 to 2.67 Å. One Sr lies on a 7-fold site of Hf, with 8 O at 2.25 to 3.03 Å. Those two atoms are 3.75 Å apart.", "energy_eV": {"HSE06": 25408.989}, "of_which_Kumagai_Oba_correction_eV": 0.71, "nearest_atoms": ["Ti 1.41 -1.24 0.00", "Sr -1.41 1.24 0.00", "O 0.57 0.05 -0.87", "O 1.81 -0.33 1.66", "O 3.09 -0.38 -0.71", "O 2.25 -2.63 -1.26", "O -0.04 -2.29 1.10", "O 2.56 -2.70 1.23", "O -2.40 -0.54 -0.97", "O -2.88 2.47 1.32", "O -0.76 0.33 2.13", "O -0.15 2.79 -1.39", "O -0.03 2.78 1.33", "O -3.07 2.48 -1.39", "O -0.45 -2.49 -1.45"], "next_state_found": {"method": "HSE06", "higher_by_eV": {"HSE06": 0.24}, "net_spin_μB": 0, "structure": "One Sr lies on a 7-fold site of Hf, with 8 O at 2.26 to 3.04 Å. One Ti lies on a 7-fold site of Hf, with 6 O at 1.87 to 2.12 Å. Those two atoms are 3.50 Å apart."}}, {"method": "HSE06", "charge": -3, "stable_for_fermi_levels_eV": [4.23, 5.33], "net_spin_μB": 1, "structure": "One Sr lies on a 7-fold site of Hf, with 8 O at 2.26 to 3.06 Å. One Ti lies on a 7-fold site of Hf, with 7 O at 1.89 to 2.64 Å. Those two atoms are 3.76 Å apart. Its largest moments, in μB, are 0.90 on Ti.", "energy_eV": {"HSE06": 25413.222}, "of_which_Kumagai_Oba_correction_eV": 1.294, "nearest_atoms": ["Sr -1.41 -1.25 0.00", "Ti 1.41 1.25 0.00", "O 0.52 -0.13 -0.94", "O 1.83 0.32 1.79", "O 3.12 0.36 -0.76", "O 2.35 2.71 -1.32", "O 2.54 2.69 1.22", "O -0.13 2.32 1.17", "O -2.39 0.55 -0.95", "O -2.87 -2.47 1.33", "O -0.78 -0.34 2.14", "O -0.16 -2.83 -1.39", "O -0.03 -2.80 1.33", "O -3.07 -2.48 -1.39", "O -0.44 2.48 -1.43"]}, {"method": "HSE06", "charge": -4, "stable_for_fermi_levels_eV": [5.33, 5.58], "net_spin_μB": 2, "structure": "One Sr lies on a 7-fold site of Hf, with 8 O at 2.29 to 2.98 Å. One Ti lies on a 7-fold site of Hf, with 7 O at 2.13 to 2.39 Å. Those two atoms are 3.60 Å apart. Of the host's other atoms, these have drawn together: Zr–O from 3.23 to 2.29 Å. Its largest moments, in μB, are 1.58 on Ti.", "energy_eV": {"HSE06": 25418.554}, "of_which_Kumagai_Oba_correction_eV": 1.946, "nearest_atoms": ["Sr 1.25 1.30 0.02", "Ti -1.25 -1.30 -0.02", "O -2.30 0.42 -0.70", "O -2.73 -2.25 1.26", "O -0.66 -0.18 1.77", "O 0.04 -0.11 -1.32", "O -0.15 -2.73 -1.37", "O -0.06 -2.71 1.27", "O -0.18 2.58 1.33", "O 3.20 0.32 -0.92", "O -2.93 -2.33 -1.36", "O 1.96 0.39 2.12", "O 2.67 2.87 1.33", "O 2.54 2.91 -1.39", "O -0.36 2.61 -1.38"], "next_state_found": {"method": "HSE06", "higher_by_eV": {"HSE06": 0.16}, "net_spin_μB": 2, "structure": "One Sr lies on a 7-fold site of Hf, with 8 O at 2.26 to 3.06 Å. One Ti lies on a 7-fold site of Hf, with 7 O at 2.07 to 2.47 Å. Those two atoms are 3.81 Å apart. Its largest moments, in μB, are 1.59 on Ti."}}, {"method": "HSE06", "charge": -5, "stable_for_fermi_levels_eV": null, "net_spin_μB": 1, "structure": "One Sr lies on a 7-fold site of Hf, with 8 O at 2.29 to 2.96 Å. One Ti lies on a 7-fold site of Hf, with 7 O at 2.14 to 2.47 Å. Those two atoms are 3.49 Å apart. Of the host's other atoms, these have drawn together: Zr–O from 3.23 to 2.20 Å. Its largest moments, in μB, are 1.50 on Ti and -0.36 on Zr. With opposed moments it may be a broken-symmetry stand-in, in which case the true spin state and the gaps to other spins may differ.", "energy_eV": {"HSE06": 25424.415}, "of_which_Kumagai_Oba_correction_eV": 2.756}, {"method": "HSE06", "charge": -6, "stable_for_fermi_levels_eV": null, "net_spin_μB": 2, "structure": "One Sr lies on a 7-fold site of Hf, with 8 O at 2.27 to 3.12 Å. One Ti lies on a 7-fold site of Hf, with 7 O at 2.06 to 2.50 Å. Those two atoms are 3.53 Å apart. Of the host's other atoms, these have drawn together: Hf–O from 3.28 to 2.73 Å and O–Zr from 3.45 to 2.67 Å. Its largest moments, in μB, are 1.30 on Ti and 0.22 on Zr.", "energy_eV": {"HSE06": 25430.638}, "of_which_Kumagai_Oba_correction_eV": 3.549}], "search": {"charges_tried": [-6, -5, -4, -3, -2, -1, 0, 1, 2], "r2SCAN_relaxations_in_the_small_cell": 459, "r2SCAN_relaxations_in_the_main_cell": 68, "HSE06_relaxations": 57}, "host_crystal": {"lattice": "relaxed in r²SCAN", "primitive_cell_Å": ["0.0000 5.0513 0.0000", "-0.0078 0.0000 5.0786", "5.2656 0.0000 -0.0080"], "atoms_Å": ["Hf 0.1747 1.1744 0.0010", "Zr 5.1052 3.8692 2.5347", "Zr 2.4724 1.1821 2.5387", "Hf 2.8075 3.8769 -0.0031", "O 0.6838 2.1651 1.8207", "O 4.5383 2.8609 4.3656", "O 1.9054 2.1904 4.3696", "O 3.3166 2.8862 1.8166", "O 1.2180 4.8622 3.8199", "O 4.0558 0.1906 1.2611", "O 1.4230 4.8608 1.2651", "O 3.8508 0.1891 3.8159"], "static_permittivity_in_r2SCAN_xx_yy_zz": [20.5, 25.8, 24.5], "supercells": {"small": {"atoms": 96, "nearest_image_Å": 10.5}, "main": {"atoms": 144, "nearest_image_Å": 12.5, "matrix": [[-2, 1, -1], [1, -2, -1], [-1, -2, 1]], "k_point": [0.188, 0.187, -0.25]}, "large": {"atoms": 312, "nearest_image_Å": 16}}}, "notes_on_the_results": {"notes_with_values_in_HSE06_unless_they_name_another_method": ["Sr_Hf–Ti_Hf(+1) has more of the host's atoms off their sites than at -2, so its further carriers may be held by the rearranged host as much as by the defect.", "Sr_Hf–Ti_Hf(+1) wasn't searched in full, and its shape wasn't carried to further charges.", "Sr_Hf–Ti_Hf(0) has more of the host's atoms off their sites than at -2, so its further carriers may be held by the rearranged host as much as by the defect.", "Sr_Hf–Ti_Hf(+2) has a state in which atoms of the host have joined or left their sites to take the further holes, which isn't counted. It would lie under the less positive charges for a Fermi level below 0.70 eV.", "Sr_Hf(+2) has more bonds between the host's anions than at -2, so its further holes may be held by the rearranged host as much as by the defect.", "Sr_Hf(+1) has more bonds between the host's anions than at -2, so its further holes may be held by the rearranged host as much as by the defect.", "Sr_Hf(+2) has a state in which atoms of the host have joined or left their sites to take the further holes, which isn't counted. It would lie under the less positive charges for a Fermi level below 0.96 eV. The state that is given lies 0.63 eV above it.", "Ti_Hf(+2) has a state in which atoms of the host have joined or left their sites to take the further holes, which isn't counted. It would lie under the less positive charges for a Fermi level below 1.00 eV. The state that is given lies 1.04 eV above it.", "Ti_Hf(+3) has a state in which atoms of the host have joined or left their sites to take the further holes, which isn't counted. It would lie under the less positive charges for a Fermi level below 0.73 eV.", "In HSE06 the host traps a hole by itself, 0.34 eV from the band's edge, so a further one that a defect holds no more than 0.05 eV deeper isn't counted."]}, "run_times": ["search of many r²SCAN relaxations, four at a time, in the small cell, 12 runs (96 atoms): 1,540 to 5,466 s each on 16 vCPUs (AMD EPYC).", "r²SCAN relaxation, in the main cell, 69 runs: 70 to 615 s each on 8 vCPUs (AMD EPYC, Intel Xeon).", "HSE06 band edges, in the primitive cell (12 atoms): 27 s on 32 vCPUs (AMD EPYC).", "r²SCAN band edges, in the primitive cell, 2 runs (12 atoms): 9 to 48 s each on 32 vCPUs (AMD EPYC).", "HSE06 relaxation, in the main cell, 58 runs: 7 to 42 s each on one H100.", "r²SCAN relaxation, in the large cell: 78 s on 32 vCPUs (AMD EPYC).", "r²SCAN relaxation, in the large cell, 5 runs: 7 to 16 s each on one H100.", "PBE0 relaxation, in the main cell, 6 runs: 6 to 12 s each on one H100.", "PBE0 band edges, in the primitive cell (12 atoms): 24 s on 32 vCPUs (AMD EPYC)."]}